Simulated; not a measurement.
{"formula": "Fe2Ga2S5", "space_group": "P6_3/mmc", "property": "surface energy and work function", "of": {"face": "(0 0 0 1)", "termination": "S, with Ga at 1.02 Å beneath it as cut"}, "method": {"name": "r²SCAN+rVV10 on a slab", "program": "dft", "known_error": "In our r²SCAN tests on four faces of Fe and Ni, work functions were 0.25 to 1.0 eV too low, and Fe's mean surface energy matched measurement; other magnets' are untested."}, "notes": ["The slab was started in the crystal's magnetic order, and no other was tried at the face.", "The surface stress is rough: in our test on one face of a metal, it went from 0.8 to 1.9 N/m with the mesh and the thickness.", "Layers, chains or molecules can stay where the learned potential left them, with forces under the limit, so the outer atoms' moves are unsure.", "The moments are sizes, for each element's outermost atoms, however deep those lie. Each is within a sphere whose radius is about 0.4 of its atom's shortest bond, so a change in that bond at the face changes the value by that alone.", "The cut breaks no bond between nearest neighbours.", "The slab is bare and stoichiometric. A learned potential (PET-OMat) chose its cut and starting positions, from which r²SCAN+rVV10 relaxed it. A reconstruction may have been missed, and no other thickness was tried.", "The remaining notes are on the crystal's structure and ground state.", "Without a U, r²SCAN+rVV10 can turn an insulating sulfide or selenide with moments into a metal, as r²SCAN did GaV₄S₈ in our tests, though most such metals had no gap in HSE06 either.", "r²SCAN+rVV10 can give a metal moments that are too large, or that the real one lacks, and can choose the wrong order."], "caution": "The crystal's structure or ground state is in some doubt; see the notes after the results.", "values": {"surface_energy_J_per_m2": 0.13, "cleavage_energy_meV_per_A2": 16.3, "work_function_eV": 4.18, "tensile_surface_stress_averaged_over_directions_N_per_m": 0.1, "outer_atoms_move_out_from_slab_middle_A": {"S": 0.02}, "moment_within_spheres_of_topmost_atoms_μB": {"Fe": 3.28}, "their_moment_within_spheres_in_the_crystal_μB": {"Fe": 3.32}}, "structure": {"cell": {"a": 3.638, "c": 29.57}, "sites": [["Fe", "4e", 0, 0, 0.2063], ["Ga", "4f", "1/3", "2/3", 0.5881], ["S", "2c", "1/3", "2/3", 0.25], ["S", "4f", "1/3", "2/3", 0.0537], ["S", "4f", "1/3", "2/3", 0.6624]], "relaxed_in": "r²SCAN+rVV10", "starting_structure": "a calculated one from the Materials Project", "slab": {"atoms": 36, "thickness_A": 29.6, "surface_cell": {"a": 3.61, "b": 6.36, "gamma": 90.0}}}, "ground_state": {"method": "r²SCAN+rVV10", "program": "dft", "energy_above_hull_meV_per_atom": 41, "magnetic_order": "antiferromagnetic", "kind_of_order_is_decided_in_this_method": false}, "notes_on_the_results": {"notes": ["The remaining notes are on the crystal's structure and ground state.", "The magnetic order is undecided, since the states that were compared may fill their orbitals differently.", "In its magnetic order, a distortion strains the crystal by up to 0.9% and shifts atoms by up to 0.10 Å, which is averaged out in the structure that is given."]}, "run_times": {"this_property": ["The learned potential PET-OMat, first guess at the structure, which DFT may not use (36 atoms): 8 s on 4 vCPUs (Intel Xeon).", "The learned potential PET-OMat, screening and relaxations of candidate slabs, 2 runs: 4.0 min (at most 96 atoms, 4 faces) and 4.7 min (at most 143 atoms, 3 faces) on 16 vCPUs (AMD EPYC).", "r²SCAN+rVV10 relaxation in a fixed cell (36 atoms, 60 k-points, spin-polarised, cell with vacuum, 8 steps): 4.1 min on 16 vCPUs (AMD EPYC).", "r²SCAN+rVV10 single point, 2 runs (36 atoms, spin-polarised): 71 s (405 k-points) and 79 s (135 k-points, cell with vacuum) on 16 vCPUs (AMD EPYC).", "Together these used 4.1 vCPU-hours."]}}